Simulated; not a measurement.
{"step": "CH3C(CH3)NCCH3* → CH3C(CH3)N* + CH3C*", "face": "Ni₂Al₃(10-11)", "about": "Part of a network of reactions for the thermal atomic layer deposition of Ni2Al3 on itself. The slab was cut from the crystal at rev-vdW-DF2's lattice (a = 4.023, c = 4.895 Å), and is 8.5 Å thick, with its lowest 56% of atoms held and Al outermost. In rev-vdW-DF2 it had the lowest surface energy of 27 endings of 9 low-index faces that aren't polar, each in its smallest cell, at chemical potentials midway between those of the film's equilibria with its two neighbouring solids. In rev-vdW-DF2's tests of this slab with Cl, CO and an adatom, a finer k-mesh than the energies' moved an energy of adsorption by up to 0.01 eV (0.9%), a wider cell (where the site was the same) by 0.01 eV (0.9%), and more held layers by 0.04 eV (2.9%), where the percentages are of those energies' mean size.", "method": "Plane-wave PAW DFT in our DFT code. rev-vdW-DF2 made the structures and vibrations, from starts that learned potentials proposed, and r²SCAN+rVV10, optB88-vdW and RPBE are single points on those structures. optB88-vdW is close kin to rev-vdW-DF2, so their agreement shows little, and RPBE has no dispersion, so it binds large fragments too weakly. A star marks what is adsorbed. Each fragment is alone in its cell on a clean face, where a film that grows is crowded and rough. Energies are electronic, with no zero-point energy unless they say so. The slab is Al60Ni30, with its lowest 50 atoms held, in a cell of 1.21 nm² by 25 Å, with a dipole correction. Its k-mesh is 2×2 shifted for structures and 3×3 for energies, which are extrapolated from a Gaussian smearing of 0.2 eV. Each energy had a search for lower electronic states. rev-vdW-DF2's also tested for a magnet, and the other methods have spin only where it found one. Wavenumbers are with the slab held still, so by the reduced mass the stretch of a bond to one of its atoms is too low, by up to about half where that atom is much the lighter. Reactants and products are each at their lowest found, and apart, from runs that aren't among those timed here. Atoms count as bonded within 1.22 times the sum of their covalent radii plus 0.1 Å, and hollows of different stacking aren't told apart.", "search": "The learned potential PET-MAD began 18 scans and 40 guesses with the bonds half made, and refined the lowest, which it also tried at 24 other places. Another learned potential climbed from 32 copies of the lowest tops. DFT tried 1 of the lowest paths, and a lower one may exist. Moves between sites and conformers are taken to be faster than the step. One calculator jumped between all these structures, which is the likely cause of any warning on its trajectory's energy.", "known_errors": ["Against 15 barriers of small molecules on Ru, Rh, Ir and NiAl, derived from measurements (three are those of functionals that match molecular beams, one of them RPBE), the mean absolute error was 0.41 eV (46% of the mean size) in rev-vdW-DF2, 0.50 (55%) in r²SCAN+rVV10, 0.35 (39%) in optB88-vdW and 0.16 (18%) in RPBE. On average rev-vdW-DF2 put the 7 from the gas 0.56 eV (77%) too low, the 5 splittings on the surface 0.29 eV (31%) too low and the 3 recombinations 0.28 eV (22%) too high. In rev-vdW-DF2, 29 differences between them of over 0.2 eV (0.87 on average) were 58% off, and 86% had the right sign. So rev-vdW-DF2 missed our pass mark (0.2 eV and 25%, with differences under 50% off and 85% right in sign). RPBE met it. Trends between faces are barely tested. No measured case had a halogen, a precursor or a large ligand, or was on Mo or a silicide.", "A random 162 steps were searched again on PET-MAD alone, about three times as hard and from another seed. In rev-vdW-DF2 its top was over 0.1 eV lower (about 14% of a typical barrier) in 24, and that much higher in 11. Only 10 of the lower ones were converged saddles that lead to the products, and those were at most 0.5 eV lower.", "As a test of the program alone, VASP made r²SCAN+rVV10 single points on the same structures for 1099 steps of smaller fragments without spin. Its barriers differed from our DFT code's by a mean 0.004 eV (0.6% of their mean size), and by at most 0.03."], "outcome": "The top is a saddle that was converged on DFT's forces, with a negative curvature along its mode. DFT relaxations from its two sides gave the structures before and after it. Those could stop at 0.05 eV/Å, so either may be a shelf and no true minimum.", "top_above_the_reactants_eV": {"rev-vdW-DF2": 1.07, "r²SCAN+rVV10": 0.89, "optB88-vdW": 1.01, "RPBE": 1.14, "range": "0.25 eV, 24% of their mean size (0.18 eV without RPBE)"}, "reaction_energy_eV": {"rev-vdW-DF2": -1.46, "r²SCAN+rVV10": -1.76, "optB88-vdW": -1.5, "RPBE": -1.35, "range": "0.41 eV, 27% of their mean size (0.30 eV without RPBE)", "signs": "agree"}, "rates": {"about": "By transition-state theory, at kT/h over the highest in free energy of the top and the two sides, with no tunnelling, diffusion or count of equivalent paths. Where two fragments meet, a constant is per site, and is to be multiplied by both coverages. The adsorbate's atoms vibrate harmonically on a rigid slab, with imaginary modes and those under 50 cm⁻¹ raised to that, which understates the entropy of what is loosely bound.", "°C": [200, 300, 400], "forward": {"rev-vdW-DF2_zero_point_change_to_the_top_eV": -0.11, "rev-vdW-DF2_prefactor_over_the_top_at_300_°C_per_s": "8.8e+13", "log10_rate_constant_per_s": {"rev-vdW-DF2": [3.6, 5.5, 6.9], "r²SCAN+rVV10": [5.5, 7.1, 8.2], "optB88-vdW": [4.3, 6.1, 7.3], "RPBE": [2.9, 4.9, 6.4], "range": [2.6, 2.2, 1.8], "range_without_RPBE": [1.9, 1.6, 1.3]}}, "backward": {"rev-vdW-DF2_zero_point_change_to_the_top_eV": -0.02, "rev-vdW-DF2_prefactor_over_the_top_at_300_°C_per_s": "2.4e+13", "log10_rate_constant_per_s": {"rev-vdW-DF2": [-13.4, -8.7, -5.4], "r²SCAN+rVV10": [-14.7, -9.8, -6.3], "optB88-vdW": [-13.1, -8.5, -5.2], "RPBE": [-12.9, -8.3, -5.0], "range": [1.8, 1.5, 1.3], "range_without_RPBE": [1.6, 1.3, 1.1]}}}, "in_rev-vdW-DF2": {"apart": {"CH3C(CH3)NCCH3*": "C to 1 Al (×2); N to 1 Al", "CH3C(CH3)N*": "C to 1 Al; N to 4 Al", "CH3C*": "C to 4 Al"}, "along_the_path": {"before": {"eV_against_the_top_on_the_structures_mesh": -0.95, "parting_C5–N6_Å": 1.46, "bonded": "C to 2 Al; N to 2 Al; C to 1 Al"}, "top": {"eV_against_the_top_on_the_structures_mesh": 0.0, "parting_C5–N6_Å": 1.91, "bonded": "C to 2 Al; N to 2 Al"}, "after": {"eV_against_the_top_on_the_structures_mesh": -1.13, "parting_C5–N6_Å": 2.59, "bonded": "C to 4 Al; N to 2 Al"}}, "at_the_top": {"bonds_to_the_slab_Å": {"C5–Al(s)": [1.98, 2.02], "N6–Al(s)": [1.92, 1.97]}, "own_bonds_Å": {"C1–C5": 1.51, "N6–C7": 1.36, "C7–C8": 1.5, "C7–C12": 1.5}, "bader_charge_e": -2.35, "bader_charges_e": {"C1": 0.03, "C5": -1.23, "N6": -1.59, "C7": 0.44, "C8": 0.01, "C12": 0.01}, "work_function_eV": {"clean": 3.87, "with_it": 3.49}, "moment_of_the_cell_μB": 0.65, "largest_move_of_a_slab_atom_Å": 0.28, "wavenumbers_cm-1": "408i 53 81 94 124 133 150 175 228 258 262 269 334 397 469 524 598 808 911 920 924 1000 1016 1027 1069 1216 1314 1332 1344 1358 1388 1402 1407 1418 1438 1447 2862 2866 2896 2930 2936 2947 2955 2978 2990", "structure_Å": "C1 0.00 0.00 2.76; H2 -0.49 0.76 3.39; H3 1.08 0.22 2.80; H4 -0.13 -0.99 3.24; C5 -0.46 0.02 1.32; N6 -2.32 -0.39 1.36; C7 -2.91 -0.50 2.58; C8 -3.31 0.71 3.36; H9 -3.27 1.63 2.76; H10 -4.33 0.61 3.77; H11 -2.64 0.86 4.24; C12 -2.93 -1.80 3.31; H13 -2.65 -2.65 2.67; H14 -3.93 -2.01 3.73; H15 -2.24 -1.79 4.18; Al(s) 0.48 -1.19 0.02; Al(s) -0.23 1.54 0.08; Al(s) -3.07 0.87 0.04; Al(s) -2.28 -1.78 0.03"}}, "run_times": ["a search for a fragment's poses with the learned potential PET-MAD (105 atoms): 1,278 s on 16 vCPUs (Intel Xeon).", "a search for a step's saddles with the learned potential PET-MAD (105 atoms): 1,213 s on 16 vCPUs (AMD EPYC).", "rev-vdW-DF2 search for a saddle and its ends in our DFT code, with the learned potential PET-MAD choosing the steps (105 atoms): 888 s on 16 vCPUs (Intel Xeon).", "rev-vdW-DF2 relaxation of a slab in our DFT code (90 atoms): 31 s on 16 vCPUs (AMD EPYC).", "rev-vdW-DF2 single point on a slab in our DFT code, with a search for lower electronic states, 3 runs (90 to 105 atoms): 43 to 1,556 s each on 16 vCPUs (Intel Xeon).", "r²SCAN+rVV10 single point on a slab in our DFT code, with a search for lower electronic states (90 atoms): 135 s on 16 vCPUs (AMD EPYC).", "optB88-vdW single point on a slab in our DFT code, with a search for lower electronic states (90 atoms): 32 s on 16 vCPUs (AMD EPYC).", "RPBE single point on a slab in our DFT code, with a search for lower electronic states (90 atoms): 42 s on 16 vCPUs (AMD EPYC).", "searches for saddles and their ends with a learned potential, and not DFT (105 atoms): 28 s on one shared H100.", "r²SCAN+rVV10 single point on a slab in our DFT code, with a search for lower electronic states (105 atoms): 264 s on 32 vCPUs (AMD EPYC).", "optB88-vdW single point on a slab in our DFT code, with a search for lower electronic states (105 atoms): 131 s on 32 vCPUs (AMD EPYC).", "RPBE single point on a slab in our DFT code, with a search for lower electronic states (105 atoms): 96 s on 32 vCPUs (AMD EPYC).", "rev-vdW-DF2 force constants of an adsorbate by finite differences in our DFT code, 3 runs (105 atoms): 470 to 1,093 s each on 16 vCPUs (AMD EPYC, Intel Xeon)."]}